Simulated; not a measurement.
{"formula": "V5Cr4Zn", "space_group": "P4/mmm", "property": "plasma frequency and Fermi velocity", "method": {"name": "r²SCAN", "program": "The DFT code and BoltzTraP2 26.3.1", "known_error": "In our tests on 28 metals, its plasma frequencies missed the measured ones by 13% in the median and were mostly too high, most of all in the magnets Fe and FeSn, at 1.7 and 2.6 times the measured."}, "notes": ["BoltzTraP2 interpolated the bands from 578 irreducible k-points. The sums over the Fermi surface are at 300 K, without spin–orbit coupling. The plasma frequency is Drude's, unscreened. All electrons are taken to have one mean free path λ, which isn't calculated. Correlations that make electrons heavier are left out.", "These are the figures of the magnetic order that is given, and can change much with that order.", "The remaining notes are on the crystal's structure and ground state.", "r²SCAN puts the magnetic metals Cr, Fe and Co too low in energy beside many of their compounds, so one that has been made can seem unstable, most of all where that element is among its competing phases.", "r²SCAN can give a metal moments that are too large, or that the real one lacks, and can choose the wrong order."], "values": {"plasma_frequency_eV": 3.71, "rms_fermi_velocity_1e5_m_per_s": 2.82, "resistivity_times_mean_free_path_1e-16_ohm_m2": 11.1, "lowest_plasma_frequency_eV": 1.66, "highest_plasma_frequency_eV": 4.39, "resistivity_times_mean_free_path_along_best_axis_1e-16_ohm_m2": 7.99, "resistivity_times_mean_free_path_along_worst_axis_1e-16_ohm_m2": 52.9}, "structure": {"cell": {"a": 2.971, "c": 14.677}, "sites": [["V", "1a", 0, 0, 0], ["V", "2g", 0, 0, 0.1994], ["V", "2g", 0, 0, 0.3916], ["Cr", "2h", 0.5, 0.5, 0.0996], ["Cr", "2h", 0.5, 0.5, 0.2999], ["Zn", "1d", 0.5, 0.5, 0.5]], "relaxed_in": "r²SCAN", "starting_structure": "a calculated one from the Alexandria database"}, "ground_state": {"method": "r²SCAN", "program": "dft", "energy_above_hull_meV_per_atom": 43, "magnetic_order": "antiferromagnetic"}, "notes_on_the_results": {"notes": ["The plasma frequency is 4.39 eV in the ab plane and 1.66 along c, with a root mean square of 3.71. On their own k-mesh, these sums have 0.86 states per eV and atom at the Fermi level.", "The resistivity times λ is 7.99 × 10⁻¹⁶ Ω m² in the ab plane and 52.9 along c, with a harmonic mean of 11.1."]}, "run_times": {"this_property": ["r²SCAN single point with band energies, 8 runs (20 atoms, 338 k-points, spin-polarised): from 32 s (bands at 49 k-points) to 2.0 min (bands at 320 k-points) on 16 vCPUs (AMD EPYC), summing to 11 min.", "BoltzTraP2, band interpolation and Boltzmann transport, 4 runs (20 atoms, 36 bands): from 6 s (49 irreducible k-points) to 10 s (578 irreducible k-points) on 4 vCPUs (AMD EPYC), summing to 29 s.", "Together these used 3.0 vCPU-hours."]}}